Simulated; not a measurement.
{"step": "BH2N(C(CH3)(NCH(CH3)2))(CH(CH3)2)* → iPr-amd* + BH2*", "abbreviations": {"iPr-amd": "N,N'-diisopropylacetamidinate, C8H17N2"}, "face": "Cu(111)", "about": "Part of a network of reactions for the thermal atomic layer deposition of Cu on itself. The slab was cut from the crystal at rev-vdW-DF2's lattice (a = 3.608 Å), and is 6.2 Å thick, with its lowest 50% of atoms held. In rev-vdW-DF2's tests of this slab with Cl, CO and an adatom, a finer k-mesh than the energies' moved an energy of adsorption by up to 0.02 eV (1.4%), a wider cell (where the site was the same) by 0.03 eV (2.2%), and more held layers by 0.04 eV (3.0%), where the percentages are of those energies' mean size.", "method": "Plane-wave PAW DFT in our DFT code. rev-vdW-DF2 made the structures and vibrations, from starts that learned potentials proposed, and r²SCAN+rVV10, optB88-vdW and RPBE are single points on those structures. optB88-vdW is close kin to rev-vdW-DF2, so their agreement shows little, and RPBE has no dispersion, so it binds large fragments too weakly. A star marks what is adsorbed. Each fragment is alone in its cell on a clean face, where a film that grows is crowded and rough. Energies are electronic, with no zero-point energy unless they say so. The slab is Cu100, with its lowest 50 atoms held, in a cell of 1.41 nm² by 25 Å, with a dipole correction. Its k-mesh is 2×2 shifted for structures and 3×3 shifted for energies, which are extrapolated from a Gaussian smearing of 0.2 eV. Each energy had a search for lower electronic states. rev-vdW-DF2's also tested for a magnet, and the other methods have spin only where it found one. Wavenumbers are with the slab held still, so by the reduced mass the stretch of a bond to one of its atoms is too low, by up to about half where that atom is much the lighter. Reactants and products are each at their lowest found, and apart, from runs that aren't among those timed here. Free molecules and solids were relaxed in rev-vdW-DF2 too, in cells and meshes of their own, and each method has one cutoff for them and the slab. Atoms count as bonded within 1.22 times the sum of their covalent radii plus 0.1 Å, and hollows of different stacking aren't told apart.", "search": "The learned potential PET-MAD began 18 scans and 40 guesses with the bonds half made, and refined the lowest, which it also tried at 24 other places. Another learned potential climbed from 32 copies of the lowest tops. DFT tried 3 of the lowest paths, and a lower one may exist. Moves between sites and conformers are taken to be faster than the step. One calculator jumped between all these structures, which is the likely cause of any warning on its trajectory's energy.", "known_errors": ["Against 15 barriers of small molecules on Ru, Rh, Ir and NiAl, derived from measurements (three are those of functionals that match molecular beams, one of them RPBE), the mean absolute error was 0.41 eV (46% of the mean size) in rev-vdW-DF2, 0.50 (55%) in r²SCAN+rVV10, 0.35 (39%) in optB88-vdW and 0.16 (18%) in RPBE. On average rev-vdW-DF2 put the 7 from the gas 0.56 eV (77%) too low, the 5 splittings on the surface 0.29 eV (31%) too low and the 3 recombinations 0.28 eV (22%) too high. In rev-vdW-DF2, 29 differences between them of over 0.2 eV (0.87 on average) were 58% off, and 86% had the right sign. So rev-vdW-DF2 missed our pass mark (0.2 eV and 25%, with differences under 50% off and 85% right in sign). RPBE met it. Trends between faces are barely tested. No measured case had a halogen, a precursor or a large ligand, or was on Mo or a silicide.", "A random 162 steps were searched again on PET-MAD alone, about three times as hard and from another seed. In rev-vdW-DF2 its top was over 0.1 eV lower (about 14% of a typical barrier) in 24, and that much higher in 11. Only 10 of the lower ones were converged saddles that lead to the products, and those were at most 0.5 eV lower.", "As a test of the program alone, VASP made r²SCAN+rVV10 single points on the same structures for 1099 steps of smaller fragments without spin. Its barriers differed from our DFT code's by a mean 0.004 eV (0.6% of their mean size), and by at most 0.03."], "outcome": "The top is a saddle that was converged on DFT's forces, with a negative curvature along its mode. DFT relaxations from its two sides gave the structures before and after it. Those could stop at 0.05 eV/Å, so either may be a shelf and no true minimum.", "top_above_the_reactants_eV": {"rev-vdW-DF2": 1.21, "r²SCAN+rVV10": 1.15, "optB88-vdW": 1.18, "RPBE": 1.34, "range": "0.19 eV, 16% of their mean size (0.06 eV without RPBE)"}, "top_above_the_free_molecule_eV": {"rev-vdW-DF2": 0.15, "r²SCAN+rVV10": -0.48, "optB88-vdW": 0.04, "RPBE": 2.32, "range": "2.80 eV, 375% of their mean size (0.63 eV without RPBE)", "signs": "differ"}, "reaction_energy_eV": {"rev-vdW-DF2": 1.1, "r²SCAN+rVV10": 1.01, "optB88-vdW": 1.09, "RPBE": 1.03, "range": "0.09 eV, 9% of their mean size (0.09 eV without RPBE)", "signs": "agree"}, "rates": {"about": "By transition-state theory, at kT/h over the highest in free energy of the top and the two sides, with no tunnelling, diffusion or count of equivalent paths. Where two fragments meet, a constant is per site, and is to be multiplied by both coverages. The adsorbate's atoms vibrate harmonically on a rigid slab, with imaginary modes and those under 50 cm⁻¹ raised to that, which understates the entropy of what is loosely bound.", "°C": [200, 300, 400], "forward": {"rev-vdW-DF2_zero_point_change_to_the_top_eV": -0.1, "rev-vdW-DF2_prefactor_over_the_top_at_300_°C_per_s": "7.0e+12", "log10_rate_constant_per_s": {"rev-vdW-DF2": [1.0, 3.1, 4.6], "r²SCAN+rVV10": [1.6, 3.6, 5.1], "optB88-vdW": [1.2, 3.3, 4.8], "RPBE": [-0.5, 1.9, 3.6], "range": [2.1, 1.7, 1.5], "range_without_RPBE": [0.6, 0.5, 0.5]}}, "backward": {"rev-vdW-DF2_zero_point_change_to_the_top_eV": 0.02, "rev-vdW-DF2_prefactor_over_the_top_at_300_°C_per_s": "9.6e+11", "log10_rate_constant_per_s": {"rev-vdW-DF2": [10.7, 10.9, 11.0], "r²SCAN+rVV10": [10.3, 10.6, 10.8], "optB88-vdW": [10.7, 11.0, 11.1], "RPBE": [8.4, 9.0, 9.5], "range": [2.3, 2.0, 1.6], "range_without_RPBE": [0.4, 0.4, 0.3]}}, "from_the_gas": {"about": "Of an ideal gas that is trapped at every collision, and then either leaves or takes this step, on 15 sites a nm².", "collisions_per_site_and_s_at_10_Pa": [6500.0, 5900.0, 5500.0], "log10_chance_per_collision": {"rev-vdW-DF2": [-7.8, -7.5, -7.3], "r²SCAN+rVV10": [-1.2, -2.0, -2.6], "optB88-vdW": [-6.7, -6.6, -6.5], "RPBE": [-30.9, -26.6, -23.5], "range": [29.7, 24.6, 20.9], "range_without_RPBE": [6.6, 5.5, 4.7]}}}, "in_rev-vdW-DF2": {"apart": {"BH2N(C(CH3)(NCH(CH3)2))(CH(CH3)2)*": "B to 3 Cu; H to 1 Cu (×2); N to 1 Cu", "BH2*": "B to 3 Cu; H to 1 Cu", "iPr-amd*": "N to 1 Cu (×2)"}, "along_the_path": {"before": {"eV_against_the_top_on_the_structures_mesh": -1.21, "parting_B1–N4_Å": 1.49, "bonded": "B to 3 Cu; H to 1 Cu (×2); N to 1 Cu"}, "top": {"eV_against_the_top_on_the_structures_mesh": 0.0, "parting_B1–N4_Å": 2.58, "bonded": "B to 3 Cu; N to 1 Cu (×2)"}, "after": {"eV_against_the_top_on_the_structures_mesh": -0.17, "parting_B1–N4_Å": 4.03, "bonded": "B to 3 Cu; H to 1 Cu; N to 2 Cu; N to 1 Cu"}}, "at_the_top": {"bonds_to_the_slab_Å": {"B1–Cu(s)": [2.04, 2.06, 2.26], "N4–Cu(s)": [2.02], "N10–Cu(s)": [1.99]}, "own_bonds_Å": {"B1–H2": 1.24, "B1–H3": 1.2, "N4–C5": 1.35, "C5–C6": 1.51, "C5–N10": 1.33, "N10–C11": 1.48, "C11–C13": 1.53, "C11–C17": 1.53, "N4–C21": 1.49, "C21–C23": 1.53, "C21–C27": 1.53}, "bader_charge_e": -0.56, "bader_charges_e": {"B1": 0.93, "N4": -1.07, "C5": 1.01, "C6": 0.02, "N10": -1.1, "C11": 0.34, "C13": 0.02, "C17": 0.02, "C21": 0.32, "C23": 0.01, "C27": 0.02}, "work_function_eV": {"clean": 5.04, "with_it": 4.09}, "d_band_centre_of_the_bonded_atoms_when_clean_eV": -2.45, "largest_move_of_a_slab_atom_Å": 0.26, "wavenumbers_cm-1": "89i 42 64 72 84 103 120 145 151 171 174 190 195 231 234 266 274 287 309 327 355 383 403 408 412 430 459 554 571 574 698 731 760 786 857 889 895 907 927 930 989 1007 1023 1055 1106 1109 1114 1117 1144 1166 1259 1261 1294 1311 1340 1345 1353 1365 1367 1385 1413 1422 1425 1431 1432 1437 1441 1449 1451 1463 1477 2287 2549 2660 2680 2921 2933 2940 2946 2980 2986 2992 2998 3008 3009 3020 3025 3029 3065 3102", "structure_Å": "B1 0.00 0.00 1.56; H2 -0.77 -0.89 1.93; H3 0.26 0.79 2.43; N4 1.96 -1.58 2.13; C5 1.23 -2.52 2.79; C6 1.35 -2.63 4.29; H7 0.37 -2.85 4.74; H8 1.72 -1.71 4.74; H9 2.03 -3.45 4.57; N10 0.42 -3.32 2.10; C11 -0.48 -4.29 2.75; H12 -0.89 -4.87 1.88; C13 -1.73 -3.65 3.37; H14 -1.51 -3.07 4.28; H15 -2.45 -4.44 3.65; H16 -2.22 -2.99 2.65; C17 0.18 -5.37 3.61; H18 0.39 -5.05 4.64; H19 1.12 -5.71 3.15; H20 -0.49 -6.24 3.67; C21 3.14 -0.92 2.75; H22 3.68 -0.51 1.86; C23 4.15 -1.88 3.40; H24 4.23 -2.81 2.82; H25 5.14 -1.40 3.40; H26 3.90 -2.13 4.44; C27 2.86 0.33 3.59; H28 2.32 1.08 3.00; H29 3.82 0.76 3.90; H30 2.27 0.13 4.50; Cu(s) -1.02 -0.96 0.05; Cu(s) 1.57 -0.96 0.25; Cu(s) 0.33 1.28 0.00; Cu(s) 0.31 -3.23 0.12"}}, "notes": ["Whatever has over nine atoms other than H is in a wider cell than the rest. Each energy is taken against its own cell's clean slab.", "In RPBE the reactant lies above the free molecule at this structure, so that method's rates here mean little.", "No barrier was sought between the gas and its adsorbed state."], "run_times": ["a search for a fragment's poses with the learned potential PET-MAD (130 atoms): 1,342 s on 16 vCPUs (AMD EPYC).", "a search for a step's saddles with the learned potential PET-MAD (130 atoms): 2,637 s on 16 vCPUs (AMD EPYC).", "rev-vdW-DF2 search for a saddle and its ends in our DFT code, with the learned potential PET-MAD choosing the steps (130 atoms): 2,825 s on 16 vCPUs (Intel Xeon).", "rev-vdW-DF2 relaxation of a slab in our DFT code (100 atoms): 52 s on 16 vCPUs (AMD EPYC).", "rev-vdW-DF2 single point on a slab in our DFT code, with a search for lower electronic states, 3 runs (100 to 130 atoms): 39 to 1,921 s each on 16 vCPUs (AMD EPYC, Intel Xeon).", "r²SCAN+rVV10 single point on a slab in our DFT code, with a search for lower electronic states, 2 runs (100 to 130 atoms): 264 to 655 s each on 16 vCPUs (AMD EPYC, Intel Xeon).", "optB88-vdW single point on a slab in our DFT code, with a search for lower electronic states, 2 runs (100 to 130 atoms): 155 to 194 s each on 16 vCPUs (Intel Xeon).", "RPBE single point on a slab in our DFT code, with a search for lower electronic states, 2 runs (100 to 130 atoms): 118 to 317 s each on 16 vCPUs (Intel Xeon).", "searches for saddles and their ends with a learned potential, and not DFT (130 atoms): 23 s on one shared H100.", "rev-vdW-DF2 force constants of an adsorbate by finite differences in our DFT code, 5 runs (130 atoms): 1,755 to 3,231 s each on 16 vCPUs (AMD EPYC, Intel Xeon)."]}